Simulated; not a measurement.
{"formula": "Hf2Si", "space_group": "I4/mcm", "property": "vacancy", "of": {"defect": "Hf vacancy", "charge": 0}, "method": {"name": "r²SCAN supercell, relaxed in a fixed cell", "program": "dft", "known_error": "In 25 pure metals the vacancy's energy was 0.3 eV from the measured one on average and up to 1.1 eV off; no alloy or metallic compound was checked, and of magnetic compounds only two oxides, whose O vacancies were 0.3 and 0.9 eV too high."}, "notes": ["It is in a supercell of 48 atoms that repeats every 10.3 Å.", "Its cell was run without spin, so no moment was looked for.", "In the compound the chemical potential of Hf is at most its element's, and wherever it is lower, the vacancy costs less by as much.", "The values leave out spin–orbit coupling."], "structure": {"cell": {"a": 6.556, "c": 5.172}, "sites": [["Hf", "8h", 0.1568, 0.6568, 0], ["Si", "4a", 0, 0, 0.25]], "relaxed_in": "r²SCAN", "starting_structure": "a calculated one from the Materials Project"}, "values": {"formation_energy_with_its_atom_put_in_its_element_eV": 4.75, "the_same_with_no_atom_moved_eV": 4.87, "element_as": "hcp Hf (space group P6_3/mmc)", "change_of_net_moment_muB": null}, "ground_state": {"method": "r²SCAN", "program": "dft", "energy_above_hull_meV_per_atom": 0, "magnetic_order": "none"}, "notes_on_the_results": {"notes": ["Relaxing moves the nearest atoms: 4 Si by 0.04 Å inwards on average; 7 Hf by between 0.12 Å inwards and 0.05 Å outwards.", "A learned potential (PET-OMat) gave DFT its first guess, and found no other low minimum by pushing the atoms around this vacancy."]}, "run_times": {"this_property": ["The learned potential PET-OMat, relaxations of a supercell with a vacancy (47 atoms, 1 defect position): 18 s on 16 vCPUs (AMD EPYC).", "r²SCAN relaxation in a fixed cell, 2 runs (3×3×3 k-mesh): 58 s (48 atoms, 4 steps) and 71 s (47 atoms, 5 steps) on 16 vCPUs (AMD EPYC).", "r²SCAN single point, 2 runs (6 atoms): 6 s (6×6×6 k-mesh) and 17 s (1,536 k-points) on 4 vCPUs (AMD EPYC).", "r²SCAN single point, 2 runs (47 atoms): 53 s (3×3×3 k-mesh) and 3.8 min (192 k-points) on 16 vCPUs (AMD EPYC).", "Together these used 1.9 vCPU-hours.", "Its runs, timed or not, include those on the perfect crystal, but not any shared ones behind its element's energy."]}}